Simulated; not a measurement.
{"formula": "C10H16O5", "space_group": "P1", "property": "Bader charges", "method": {"name": "r²SCAN+rVV10, with Bader's analysis of the density", "program": "our DFT code", "known_error": "In our tests on over 100 crystals, our DFT code's and VASP's mean charges of an element differed by 0.01 e in the median, and by about 0.3 e at most, in perchlorates, where our DFT code's match a calculation with all the electrons."}, "notes": ["Sites are numbered by element in the order of the structure's list, and are given only where an element's atoms differ by 0.05 e or more.", "A Bader charge is not an oxidation state: in a salt it's usually smaller, and in an alloy it also counts how the atoms share the space.", "Our own script averages the atoms' charges, and gives any maximum of the density on a bond between two like atoms of a non-metal or metalloid to those atoms.", "The remaining notes are on the crystal's structure and ground state.", "In a crystal of molecules, the gap in r²SCAN+rVV10 was typically 35 to 45% narrower than by G₀W₀ in our tests."], "structure": {"cell": {"a": 5.884, "b": 6.654, "c": 7.183, "alpha": 73.98, "beta": 73.5, "gamma": 70.57}, "sites": [["C", "1a", 0, 0, 0], ["C", "1a", 0.0224, 0.9419, 0.8034], ["C", "1a", 0.1078, 0.5366, 0.6857], ["C", "1a", 0.2888, 0.6726, 0.6155], ["C", "1a", 0.4064, 0.3347, 0.1703], ["C", "1a", 0.658, 0.1897, 0.1978], ["C", "1a", 0.7506, 0.2386, 0.3525], ["C", "1a", 0.8146, 0.8332, 0.8539], ["C", "1a", 0.844, 0.6812, 0.7217], ["C", "1a", 0.876, 0.8338, 0.1548], ["H", "1a", -0.0035, 0.0873, 0.6856], ["H", "1a", 0.1367, 0.441, 0.5752], ["H", "1a", 0.1443, 0.4235, 0.8231], ["H", "1a", 0.1778, 0.9943, 0.0242], ["H", "1a", 0.2705, 0.3129, 0.3082], ["H", "1a", 0.353, 0.2938, 0.055], ["H", "1a", 0.3939, 0.8649, 0.3696], ["H", "1a", 0.4092, 0.5045, 0.1279], ["H", "1a", 0.4797, 0.571, 0.6043], ["H", "1a", 0.6227, 0.2178, 0.4957], ["H", "1a", 0.6372, 0.9592, 0.8567], ["H", "1a", 0.7149, 0.5832, 0.7919], ["H", "1a", 0.7633, 0.4056, 0.3083], ["H", "1a", 0.7936, 0.7796, 0.5826], ["H", "1a", 0.9312, 0.1261, 0.3672], ["H", "1a", 0.9812, 0.7256, 0.2643], ["O", "1a", 0.2607, 0.796, 0.7589], ["O", "1a", 0.2522, 0.8065, 0.432], ["O", "1a", 0.6518, 0.9662, 0.2516], ["O", "1a", 0.8247, 0.205, 0.0109], ["O", "1a", 0.8257, 0.7094, 0.0526]], "relaxed_in": "r²SCAN+rVV10", "starting_structure": "a measured one from the Crystallography Open Database"}, "values": {"mean_charges_e": {"C": 0.45, "H": 0.07, "O": -1.13}, "charges_of_unlike_sites_e": {"C1": 0.51, "C2": 0.52, "C3": 0.03, "C4": 1.03, "C5": -0.01, "C6": 0.98, "C7": -0.04, "C8": 0.45, "C9": 0.03, "C10": 1.01, "H1": 0.04, "H2": 0.0, "H3": 0.03, "H4": 0.05, "H5": 0.02, "H6": 0.02, "H7": 0.63, "H8": 0.06, "H9": 0.03, "H10": 0.01, "H11": 0.02, "H12": 0.05, "H13": 0.05, "H14": 0.03, "H15": 0.05, "H16": 0.08, "O1": -1.12, "O2": -1.2, "O3": -1.12, "O4": -1.11, "O5": -1.11}, "mean_basin_volumes_Å3": {"C": 7.1, "H": 6.4, "O": 14.1}}, "ground_state": {"method": "r²SCAN+rVV10", "program": "our DFT code", "energy_above_hull_meV_per_atom": 186, "magnetic_order": "none"}, "notes_on_the_results": {"notes": ["The remaining notes are on the crystal's structure and ground state.", "Its volume ends 7% smaller than in the measured structure from which it began. The calculation leaves out thermal and zero-point expansion."]}, "run_times": {"this_property": ["Our DFT code, r²SCAN+rVV10 single point with Bader charges (31 atoms, 175 k-points): 31 s on 16 vCPUs (Intel Xeon)."]}}